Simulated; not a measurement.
{"formula": "ZrAl3", "space_group": "I4/mmm", "property": "relaxed structure and ground state", "method": {"name": "LAK", "program": "VASP 6.6.1", "in_general": "The crystal is relaxed with density functional theory in VASP, a plane-wave PAW code, using LAK, a meta-GGA functional, with spin. DFT starts from a learned potential's guess (PET-MAD or PET-OMat) where that lies near the starting structure, and from the starting structure too where the guess goes far. A few collinear magnetic orders are tried wherever a moment survives, and the relaxation keeps the starting symmetry unless such an order lowers it. All this is at 0 K, for perfectly ordered crystals, without zero-point energy, spin–orbit coupling, a Hubbard U or long-range dispersion forces. VASP gives the energies, forces and stresses, and our own optimiser moves the atoms and the cell, with the stress corrected for the finite cutoff."}, "structure": {"cell": {"a": 4.021, "c": 17.335}, "sites": [["Zr", "4e", 0, 0, 0.1188], ["Al", "4c", 0, 0.5, 0], ["Al", "4d", 0, 0.5, 0.25], ["Al", "4e", 0, 0, 0.3738]], "relaxed_in": "LAK", "starting_structure": "a measured one from the Crystallography Open Database", "before_relaxation": {"space_group": "I4/mmm", "cell": {"a": 3.999, "c": 17.283}, "sites": [["Zr", "4e", 0, 0, 0.1189], ["Al", "4c", 0, 0.5, 0], ["Al", "4d", 0, 0.5, 0.25], ["Al", "4e", 0, 0, 0.375]]}}, "values": {"volume_Å3_per_atom": 17.52, "density_g_per_cm3": 4.08, "formation_energy_eV_per_atom": -0.519, "band_gap_eV": 0.0, "magnetic_order": "none"}, "measured": ["Measured at an unlisted temperature: a = 3.999 Å and c = 17.283 Å (Ma et al., Acta Crystallographica B, 1992; COD 2100751). The relaxed volume is 1.4% larger. In the measured cell, the relaxed fractional coordinates put every atom within 0.03 Å of its measured place."], "notes_on_the_results": {"notes": ["Relaxed ZrAl₃: space group I4/mmm, 8 atoms in the primitive cell, 17.52 Å³ per atom, 4.08 g/cm³", "Neighbours: Zr has 12 Al (4 at 2.85, 4 at 2.88 and 4 at 3.04 Å) [cuboctahedron]. Al1 has 8 Al (4 at 2.84 and 4 at 2.97 Å) and 4 Zr at 2.88 Å [cuboctahedron]. Al2 has 8 Al (4 at 2.84 and 4 at 2.94 Å) and 4 Zr at 3.04 Å [cuboctahedron]. Al3 has 4 Zr at 2.85 Å and 8 Al (4 at 2.94 and 4 at 2.97 Å) [cuboctahedron].", "Formation energy: −0.519 eV per atom, from hcp Zr (space group P6_3/mmc) and fcc Al (space group Fm-3m).", "Magnetism: no moments survive from a start with parallel spins.", "Band gap (LAK): none, so it is a metal. The density of states at the Fermi level, averaged over about 0.1 eV, is 0.22 per eV per atom."]}, "run_times": {"this_calculation": ["VASP, LAK single point, 2 runs (8 atoms): 77 s (75 k-points, spin-polarised, light settings) and 4.0 min (400 k-points) on 4 vCPUs.", "The learned potential PET-OMat, finite-difference Hessian to precondition DFT's relaxation (8 atoms): 12 s on 4 vCPUs (Intel Xeon).", "VASP, LAK relaxation (8 atoms, 144 k-points, 3 steps): 4.1 min on 4 vCPUs (AMD EPYC).", "VASP, LAK single point with band energies (8 atoms, 400 k-points, bands at 87 k-points): 5.6 min on 4 vCPUs (AMD EPYC).", "Together these used 61 vCPU-minutes."]}}